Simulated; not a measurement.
{"material": "amorphous Ge₃₃In₁₁Te₅₆", "nominal_atomic_percent": {"Ge": 33.0, "In": 11.0, "Te": 56.0}, "how_its_cells_were_made": "A learned potential (a NEP) cooled 6 melts of about 100 atoms (starting temperature 1200 K) at 0.7 to 6.3 K/ps, under 0.3 GPa, and another, PET-MAD, annealed them. VASP, in r²SCAN+rVV10 without spin, then relaxed each glass's atoms and volume at 0 K. The melts were cooled under a load, which was chosen to bring six trial glasses near their measured densities. So fast a quench leaves more disorder than a real glass has, and the composition may really crystallise or unmix.", "cell": "Number 1 of 6. One cell's values scatter about the glass's.", "atoms_in_the_cell": {"Ge": 32, "In": 10, "Te": 54}, "structure": {"method": "A learned potential's quench, last relaxed in r²SCAN+rVV10 by our DFT code.", "cubic_cell_side_angstrom": 14.494, "positions_angstrom": {"Ge": [[13.43, 4.67, 6.04], [2.39, 3.42, 6.3], [7.81, 14.49, 14.3], [1.74, 11.11, 3.4], [2.15, 14.14, 12.73], [11.84, 14.23, 11.47], [4.0, 10.03, 3.79], [2.96, 7.34, 3.27], [14.36, 9.45, 3.23], [13.66, 2.01, 11.38], [0.91, 11.16, 13.9], [2.2, 9.07, 0.04], [5.27, 13.5, 10.76], [2.85, 7.58, 12.62], [5.93, 5.37, 9.77], [8.68, 12.63, 9.0], [2.56, 1.3, 9.29], [7.63, 2.88, 2.1], [11.25, 11.57, 13.77], [4.34, 5.29, 2.66], [3.45, 2.89, 2.46], [5.65, 5.61, 13.38], [9.59, 14.42, 5.35], [13.84, 4.79, 8.58], [10.25, 6.07, 8.57], [0.85, 0.58, 4.55], [11.9, 8.35, 0.59], [7.27, 11.84, 2.28], [2.81, 9.3, 7.05], [6.82, 8.44, 8.89], [10.5, 9.5, 11.21], [11.87, 9.86, 2.85]], "In": [[11.59, 2.88, 5.36], [12.25, 6.08, 11.86], [9.73, 10.33, 5.94], [1.69, 7.92, 10.19], [7.71, 4.24, 5.69], [11.73, 2.0, 1.06], [4.39, 13.54, 1.42], [6.13, 8.66, 5.14], [13.92, 10.63, 6.96], [6.07, 1.05, 7.68]], "Te": [[5.29, 1.75, 0.86], [1.27, 3.99, 10.23], [5.31, 12.53, 3.95], [14.42, 4.37, 12.92], [5.32, 10.25, 7.49], [0.6, 14.18, 10.47], [8.47, 7.87, 6.75], [3.16, 6.84, 8.08], [6.06, 11.82, 14.42], [3.09, 5.11, 13.6], [9.19, 2.51, 14.41], [12.14, 6.87, 5.21], [7.21, 1.45, 5.13], [6.7, 5.49, 1.37], [1.6, 12.98, 1.49], [12.99, 11.81, 11.75], [7.89, 12.48, 6.53], [4.04, 13.65, 8.28], [4.58, 3.32, 8.38], [9.57, 13.18, 12.6], [5.47, 8.02, 12.32], [5.3, 5.7, 5.15], [10.58, 1.29, 7.47], [8.94, 13.82, 2.15], [8.28, 9.61, 3.29], [13.19, 4.46, 1.16], [1.43, 10.62, 9.07], [11.36, 9.98, 8.47], [3.09, 11.59, 12.31], [1.55, 12.52, 5.58], [0.21, 8.23, 5.57], [1.31, 2.28, 1.18], [13.29, 0.49, 13.78], [4.51, 8.88, 1.43], [9.68, 9.51, 14.06], [11.27, 12.82, 8.67], [8.13, 4.31, 8.47], [9.9, 4.85, 4.12], [6.97, 4.0, 11.89], [0.8, 7.45, 1.65], [0.95, 4.7, 4.39], [13.48, 8.51, 12.95], [11.67, 3.84, 9.74], [10.91, 5.89, 0.23], [9.55, 6.94, 11.06], [4.08, 1.26, 11.69], [7.72, 0.38, 9.96], [3.54, 1.5, 4.72], [12.53, 12.06, 1.44], [12.18, 0.86, 3.56], [12.04, 11.78, 5.08], [7.95, 10.49, 10.41], [0.52, 1.58, 7.12], [13.52, 7.26, 9.37]]}}, "density": {"method": "The volume that VASP's r²SCAN+rVV10 gave after the learned potential's quench.", "known_error": "It was about 4% under the measured density in 32 chalcogenide glasses and films.", "g_per_cm3": 5.65}, "thermal_conductivity": {"method": "Calculated by the harmonic theory of Allen and Feldman, in r²SCAN+rVV10 without spin, by our plane-wave PAW DFT code. That relaxed the cell's atoms again at its volume, to 0.003 eV/Å, and found its force constants by perturbation theory, at 300 eV and Γ. They were interpolated to 4×4×4 wavevectors. The long-ranged forces of the Born charges are left out in this cell, where the filled and empty levels at that k-point, which may be a defect's, lie within 0.5 eV, and the levels there are smeared by 0.05 eV. A mode's diffusivity sums its couplings to the others by the heat flux, and we gave that sum's delta function a Gaussian's standard deviation of 0.33 meV, which is four spacings of the lower half of the modes. The modes have Bose–Einstein statistics, and the structure is frozen at every temperature. Anharmonicity, the long free paths of sound waves, any electrons' heat and a film's interfaces are left out.", "known_error": "It usually reads low, and it failed its check on changes. For about 35 chalcogenide glasses and films at room temperature, it gave a median of about 0.75 of the measured value, and 0.6 to 1.15 for eight in ten. Most bulk selenides read about 0.7, as did Ge₂Sb₂Te₅, the best-measured film, while one laboratory's films and two Te-rich glasses mostly read high. It followed the changes among bulk Ge–Ga–Se glasses, but among like tellurides it did worse than assuming none. Other temperatures are unchecked, and many such glasses soften or crystallise below 600 K.", "at_300_k_w_per_m_k": 0.156, "along_x_y_and_z_at_300_k_w_per_m_k": [0.161, 0.153, 0.154], "by_temperature_w_per_m_k": {"100 K": 0.146, "150 K": 0.152, "200 K": 0.154, "250 K": 0.156, "300 K": 0.156, "400 K": 0.157, "500 K": 0.157, "600 K": 0.157}}, "notes_on_the_results": {"remarks": ["5 of the 6 melts showed Bragg peaks at first, and ended amorphous only when cooled again, faster."]}, "run_times": ["r²SCAN+rVV10 relaxation, perturbation theory and Allen–Feldman sums in our DFT code (96 atoms): 972 s on 16 vCPUs (AMD EPYC)."]}